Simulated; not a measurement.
{"formula": "FeAl6Ge2", "space_group": "P-62m", "property": "magnetic moments under pressure", "method": {"name": "r²SCAN, from cells of slightly less and more volume with the shape and atoms relaxed, at 0 K", "program": "dft", "known_error": "In our tests of r²SCAN on three strongly magnetic metals, the net moment's fall with pressure was within 12% of the measured one in two of them, but three times too small in YFe₂, and in 29 crystals whose d ln m/d ln V was 1 or more, another meta-GGA found no magnetic order in half, and typically differed by a factor of two in the rest."}, "notes": ["The remaining notes are on the crystal's structure and ground state.", "r²SCAN puts the magnetic metals Cr, Fe and Co too low in energy beside many of their compounds, so one that has been made can seem unstable, most of all where that element is among its competing phases.", "r²SCAN can give a metal moments that are too large, or that the real one lacks, and can choose the wrong order."], "caution": "The crystal's structure or ground state is in some doubt; see the notes after the results.", "structure": {"cell": {"a": 6.725, "c": 3.629}, "sites": [["Fe", "1a", 0, 0, 0], ["Al", "3f", 0.3671, 0, 0], ["Al", "3g", 0.7527, 0, 0.5], ["Ge", "2d", "1/3", "2/3", 0.5]], "relaxed_in": "r²SCAN", "starting_structure": "a calculated one from the Alexandria database"}, "values": {"log_moment_slope_with_log_volume": null, "hydrostatic_bulk_modulus_GPa": null}, "ground_state": {"method": "r²SCAN", "program": "dft", "energy_above_hull_meV_per_atom": 81, "magnetic_order": "antiferromagnetic", "kind_of_order_is_decided_in_this_method": false}, "notes_on_the_results": {"notes": ["Under pressure the cell's shape doesn't follow smoothly, so the numbers that follow may be far off, and don't count as results. With 2% less and more volume (steps of 0.02 in ln V), and the shape and atoms relaxed, in the same magnetic order, the pressure changes by +2.00 and −1.82 GPa, which is a bulk modulus of 95.6 GPa. Each 1% of volume changes a by 0.35% and c by 0.30%. The moments are lost when stretched, so no slope is given. From the squeezed cell to the stretched one, the integral of the spin density's size is 0.147, 0.153 and 0.000 μB per atom.", "The remaining notes are on the crystal's structure and ground state.", "The magnetic order is undecided, since the lowest states are too close to rank with confidence."]}, "run_times": {"this_property": ["r²SCAN relaxation in a fixed cell, 14 runs (18 atoms, 300 k-points, spin-polarised): from 34 s (1 step) to 97 s (5 steps) on 16 vCPUs (AMD EPYC), summing to 17 min."]}}